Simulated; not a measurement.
{"formula": "InBr", "space_group": "Cmcm", "property": "relaxed structure and ground state", "method": {"name": "PBEsol", "program": "dft", "in_general": "The crystal is relaxed with density functional theory in a plane-wave PAW code, using PBEsol, a GGA functional, with spin. DFT starts from a learned potential's guess (PET-MAD or PET-OMat) where that lies near the starting structure, and from the starting structure too where the guess goes far. A few collinear magnetic orders are tried wherever a moment survives, and the relaxation keeps the starting symmetry unless such an order lowers it. All this is at 0 K, for perfectly ordered crystals, without zero-point energy, spin–orbit coupling, a Hubbard U or long-range dispersion forces."}, "structure": {"cell": {"a": 4.472, "b": 12.033, "c": 4.497}, "sites": [["In", "4c", 0, 0.1036, 0.25], ["Br", "4c", 0, 0.3517, 0.25]], "relaxed_in": "PBEsol", "starting_structure": "a measured one from the Crystallography Open Database", "before_relaxation": {"space_group": "Cmcm", "cell": {"a": 4.46, "b": 12.39, "c": 4.73}, "sites": [["In", "4c", 0, 0.114, 0.25], ["Br", "4c", 0, 0.34, 0.25]]}}, "values": {"volume_Å3_per_atom": 30.25, "density_g_per_cm3": 5.34, "formation_energy_eV_per_atom": -0.621, "band_gap_eV": 0.63, "least_direct_gap_eV": 0.94, "magnetic_order": "none"}, "measured": ["Measured at an unlisted temperature: a = 4.460 Å, b = 12.390 Å and c = 4.730 Å (Wyckoff, Crystal Structures, volume 1, 1963; COD 9008982). The relaxed volume is 7.4% smaller. In the measured cell, the relaxed fractional coordinates put every atom within 0.15 Å of its measured place."], "notes_on_the_results": {"notes": ["Relaxed InBr: space group Cmcm, 4 atoms in the primitive cell, 30.25 Å³ per atom, 5.34 g/cm³", "Neighbours: In has 5 Br (1 at 2.99 and 4 at 3.22 Å) and 2 In at 3.36 Å [2 more Br at 3.77 Å]. Br has 5 In (1 at 2.99 and 4 at 3.22 Å).", "The strongest bonds, judged by their lengths, began as separate groups or atoms and now form a three-dimensional network. A bond that joins them, In–In, has shortened from 3.68 to 3.36 Å.", "Formation energy: −0.621 eV per atom, from tetragonal In (space group I4/mmm) and solid Br₂ (space group Cmce).", "Magnetism: no moments survive from a start with parallel spins.", "Band gap (PBEsol): 0.63 eV, indirect, from a point near k = (0.54, 0, 0) to a point near k = (0, 0.98, 0.32). The least direct gap is 0.94 eV, at a point near k = (0, 0.98, 0.32). Here k is in the reciprocal axes of the conventional cell."]}, "run_times": {"this_calculation": ["PBEsol single point (4 atoms, 64 k-points, spin-polarised): 3 s on 4 vCPUs (AMD EPYC).", "PBEsol relaxation, 2 runs (4 atoms): 9 s (64 k-points, 10 steps) and 26 s (288 k-points, 7 steps) on 4 vCPUs.", "PBEsol single point with band energies, 3 runs (4 atoms, 200 k-points): from 2 s (bands at 10 k-points) to 9 s (bands at 192 k-points) on 4 vCPUs, summing to 15 s.", "Together these used 3.5 vCPU-minutes."]}}